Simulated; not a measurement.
{"formula": "HgCdAsBr", "space_group": "Pmma", "property": "band gap", "method": {"name": "HSE06, without phonons or spin–orbit coupling, but for the values that name the coupling", "program": "dft", "known_error": "In our tests on 150 semiconductors to which it gave 1 to 4 eV, HSE06 missed the measured gap by 0.3 eV on average, and was up to about 1 eV too narrow in ionic ones."}, "notes": ["HSE06's band edges were sought on its k-mesh, at points where the ground state's bands lie at or near their edges, and where its own levels pointed to a narrower gap. So a place that symmetry doesn't fix is usually taken from those bands, and is only rough.", "The change that spin–orbit coupling makes to the gap is from HSE06 made self-consistent with it.", "Coordinates of k are in the reciprocal axes of the conventional cell."], "values": {"band_gap_eV": 2.01, "gap_type": "indirect, but nearly direct", "valence_top_at": "near k = (0.22, 0, 0)", "conduction_bottom_at": "Γ", "least_direct_gap_eV": 2.02, "least_direct_gap_at": "Γ", "band_gap_with_spin_orbit_eV": 2.02, "least_direct_gap_with_spin_orbit_eV": 2.03}, "structure": {"cell": {"a": 10.923, "b": 4.72, "c": 9.442}, "sites": [["Hg", "2a", 0, 0, 0], ["Hg", "2e", 0.25, 0, 0.2679], ["Cd", "4j", 0.0747, 0.5, 0.7146], ["As", "4i", 0.0215, 0, 0.2652], ["Br", "2f", 0.25, 0.5, 0.5108], ["Br", "2f", 0.25, 0.5, 0.9325]], "relaxed_in": "r²SCAN+rVV10", "starting_structure": "a calculated one from the Materials Project"}, "ground_state": {"method": "r²SCAN+rVV10", "program": "dft", "energy_above_hull_meV_per_atom": 27, "band_gap_eV": 1.53, "band_gap_with_spin_orbit_eV": 1.54, "magnetic_order": "none"}, "notes_on_the_results": {"notes": ["At their nearest, the two edges' k-points lie 0.13 Å⁻¹ apart."]}, "run_times": {"this_property": ["HSE06 single point with band energies (16 atoms, 45 k-points, bands at 6 k-points): 37 s on 32 vCPUs (AMD EPYC).", "HSE06 single point with band energies (16 atoms, 8 k-points, bands at 1 k-point): 15 s on 16 vCPUs (Intel Xeon).", "HSE06+SOC single point with band energies (16 atoms, 8 k-points, bands at 1 k-point): 28 s on 32 vCPUs (AMD EPYC).", "Together these used 39 vCPU-minutes."]}}